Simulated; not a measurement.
{"formula": "Y4Co7Si6", "space_group": "Im-3m", "property": "magnetic moments under pressure", "method": {"name": "r²SCAN, from cells of slightly less and more volume with the shape and atoms relaxed, at 0 K", "program": "dft", "known_error": "In our tests of r²SCAN on three strongly magnetic metals, the net moment's fall with pressure was within 12% of the measured one in two of them, but three times too small in YFe₂, and in 29 crystals whose d ln m/d ln V was 1 or more, another meta-GGA found no magnetic order in half, and typically differed by a factor of two in the rest."}, "notes": ["The remaining notes are on the crystal's structure and ground state.", "r²SCAN puts the magnetic metals Cr, Fe and Co too low in energy beside many of their compounds, so one that has been made can seem unstable, most of all where that element is among its competing phases.", "r²SCAN can give a metal moments that are too large, or that the real one lacks, and can choose the wrong order."], "structure": {"cell": {"a": 8.004}, "sites": [["Y", "8c", 0.25, 0.25, 0.25], ["Co", "2a", 0, 0, 0], ["Co", "12d", 0.25, 0, 0.5], ["Si", "12e", 0.3443, 0, 0]], "relaxed_in": "r²SCAN", "starting_structure": "a guess, made by putting other elements into a known structure and scaling its cell"}, "values": {"log_moment_slope_with_log_volume": 3.78, "hydrostatic_bulk_modulus_GPa": 121}, "ground_state": {"method": "r²SCAN", "program": "dft", "energy_above_hull_meV_per_atom": 136, "magnetic_order": "ferromagnetic"}, "notes_on_the_results": {"notes": ["With 2% less and more volume (steps of 0.02 in ln V), and the shape and atoms relaxed, in the same magnetic order, the pressure changes by +2.52 and −2.34 GPa, which is a bulk modulus of 121 GPa.", "The integral of the spin density's size, which is 0.22 μB per atom, changes by −7.76% when squeezed and by +7.38% when stretched, so d ln m/d ln V is 3.78. The net moment changes by +0.052 and −0.066 μB per formula unit."]}, "run_times": {"this_property": ["r²SCAN relaxation in a fixed cell, 3 runs (17 atoms, 7×7×7 k-mesh, spin-polarised): from 13 s (1 step) to 28 s (3 steps) on 16 vCPUs (AMD EPYC), summing to 55 s."]}}